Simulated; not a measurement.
{"formula": "Cs2V5O13", "space_group": "I4mm", "property": "electric field gradients and quadrupole couplings", "method": {"name": "r²SCAN+U (U = 1 eV on V)", "program": "dft", "known_error": "In our tests on 74 crystals, none a known magnet or with a U, 83 quadrupole couplings lay typically 10% from the measured ones, but small ones can be far off, and in four salts with nearly degenerate d orbitals Fe's Mössbauer splittings were mostly 1.6 to 3 times too large."}, "notes": ["The gradients are for atoms at rest. Vzz is the tensor's principal value of largest size. A coupling is the size of eQVzz/h, for the isotope's tabulated quadrupole moment Q (Stone, IAEA, INDC(NDS)-0833, 2021). A site's number counts its element's sites in the structure's order.", "The gradients are those of the magnetic state, whose order, uneven filling of the orbitals or slight distortion can give a site a gradient or an asymmetry that the structure's symmetry forbids. Where it makes a site's atoms differ, the largest is given. An NQR line leaves out the hyperfine field of that order, which would split it.", "The remaining notes are on the crystal's structure and ground state.", "r²SCAN+U can choose the wrong magnetic order, or give one to a crystal that really has none.", "A U can give moments to a compound with one d electron that really has none, as it does the metal SrVO₃, and VO₂, whose ions really pair."], "caution": "Some of these results are doubtful; see the notes after them.", "values": {"sites": {"Cs": {"Vzz_1e21_V_per_m2": 2.96, "asymmetry": 0.64, "isotope": "133Cs", "quadrupole_coupling_size_MHz": 0.246, "highest_NQR_line_MHz": 0.05}, "V1": {"Vzz_1e21_V_per_m2": 7.31, "asymmetry": 0.0, "Vzz_axis": "along c (towards a neighbouring O)", "isotope": "51V", "quadrupole_coupling_size_MHz": 9.19, "highest_NQR_line_MHz": 1.97}, "V2": {"Vzz_1e21_V_per_m2": -3.74, "asymmetry": 0.06, "Vzz_axis": "at 19° to its shortest bond (to O)", "isotope": "51V", "quadrupole_coupling_size_MHz": 4.7, "highest_NQR_line_MHz": 1.01}, "O1": {"Vzz_1e21_V_per_m2": -0.45, "asymmetry": 0.0, "isotope": "17O", "quadrupole_coupling_size_MHz": 0.277, "highest_NQR_line_MHz": 0.083}, "O2": {"Vzz_1e21_V_per_m2": 3.1, "asymmetry": 0.95, "isotope": "17O", "quadrupole_coupling_size_MHz": 1.92, "highest_NQR_line_MHz": 0.512}, "O3": {"Vzz_1e21_V_per_m2": -1.37, "asymmetry": 0.86, "isotope": "17O", "quadrupole_coupling_size_MHz": 0.849, "highest_NQR_line_MHz": 0.229}, "O4": {"Vzz_1e21_V_per_m2": 4.4, "asymmetry": 0.87, "isotope": "17O", "quadrupole_coupling_size_MHz": 2.72, "highest_NQR_line_MHz": 0.735}}}, "structure": {"cell": {"a": 7.812, "c": 11.732}, "sites": [["Cs", "4b", 0, 0.5, 0], ["V", "2a", 0, 0, 0.1046], ["V", "8c", 0.2228, 0.2228, 0.7512], ["O", "2a", 0, 0, 0.9687], ["O", "8c", 0.17, 0.17, 0.1477], ["O", "8c", 0.2147, 0.2147, 0.3745], ["O", "8d", 0.2666, 0, 0.7333]], "relaxed_in": "r²SCAN+U (U = 1 eV on V)", "starting_structure": "a calculated one from the Materials Project"}, "ground_state": {"method": "r²SCAN+U", "program": "dft", "energy_above_hull_meV_per_atom": 0, "magnetic_order": "antiferromagnetic"}, "notes_on_the_results": {"notes": ["By Löwdin's projections, V1's d orbitals hold 3.26 electrons, and dxy + dx²−y² − (dxz + dyz)/2 − dz² is +0.19, with z along the axis of Vzz; V2's d orbitals hold 3.25 electrons, and dxy + dx²−y² − (dxz + dyz)/2 − dz² is −0.25, with z along the axis of Vzz. These counts move charge from anions to cations, so they compare only between sites with like neighbours, and to about 0.03 electron. A positive imbalance makes Vzz more positive, but uneven p orbitals, which aren't counted, often outweigh it.", "Where the asymmetry is near 1, Vzz's sign and axis say little.", "The remaining notes are on the crystal's structure and ground state.", "The electrons with a U may settle in several states, and this is the lowest that a search found in this cell."]}, "run_times": {"this_property": ["r²SCAN+U single point with electric field gradients (40 atoms, 256 k-points, spin-polarised): 6.1 min on 16 vCPUs (AMD EPYC).", "r²SCAN+U single point (40 atoms, 256 k-points, spin-polarised): 10 min on 16 vCPUs (AMD EPYC).", "Together these used 4.3 vCPU-hours."]}}